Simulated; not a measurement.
{"material": "R-3m B₁₃C₂(01-15) on P4/mmm FePt(101)", "family": "joints between two conductors", "design": {"substrate": "FePt", "film": "B13C2", "fit": 1}, "method": "One abrupt interface between two stoichiometric slabs in vacuum, at 0 K, with the film strained to the substrate. Indices are on the axes of each space group's standard setting. Each crystal was relaxed beforehand in r²SCAN+rVV10 in VASP. The learned potential PET-MAD ranked its faces and endings, and with D3 chose the arrangement, and but for magnetic metals and some other magnets set the film's thinning and inner displacements and each slab's far face, which DFT holds as they are. r²SCAN+rVV10 in our DFT code (PAW, 480 eV, dipole correction) relaxed up to 6 Å on each side of the interface, and the same atoms of each slab alone, for up to three pairs of endings. The values are those of the pair with the highest work of separation less the cost of its two cuts, which is the potential's less what the bare slabs gain in DFT.", "check_against_measurements": {"summary": "The works were compared with published values for 30 pairs. The 6 pairs of solid elements, whose values rest on estimated surface energies, were 0.27 J/m² off (root mean square), but the 24 of a metal on a carbide, nitride or boride, mostly measured as liquid drops and then raised by 28% (the median by which the solid metals' calculated surface energies exceed their liquids' measured surface tensions), were 1.3 J/m² too high on average, and their differences hardly beat predicting none (1.15 against 1.26 J/m²). The work functions of 41 faces, nearly all of elements, were 0.31 eV off, and 0.11 eV too low on average. Works between other compounds, and the distance, are unchecked. About a fifth of the library was added after this comparison: most of its magnets, ordered alloys and semimetals, every crystal of over 24 atoms, and those with Pr, Nd or a noble gas.", "properties": {"work of separation": {"bar": "missed, with an error in a change of 1.18 J/m², against a bar of 0.45 and 1.44 for predicting no change", "least_change_taken_as_resolved": "1.45 J/m²"}, "contact potential": {"bar": "missed, with an error in a change of 0.41 eV, against a bar of 0.30 and 0.82 for predicting no change", "least_change_taken_as_resolved": "0.45 eV"}}}, "warnings": ["Nothing tests how far the two crystals would react in time, or whether this interface could be grown. Other faces, endings or oxygen contents can give very different values."], "caution": "Some of these results are doubtful; see the notes after them.", "substrate": {"formula": "FePt", "space_group": "P4/mmm", "lattice_lengths_A": [2.727, 2.727, 3.709], "face": "(101)", "cells_in_the_ending": 1, "outer_planes_before_relaxing": "FePt, FePt at 2.2 Å", "on_the_relaxed_bare_face": "each element's outermost atom lies at a depth of 0.0 Å for Fe and 0.3 Å for Pt", "bare_work_function_eV": 4.78}, "film": {"formula": "B13C2", "space_group": "R-3m", "lattice_lengths_A": [5.644, 5.644, 12.078], "face": "(01-15)", "cells_in_the_ending": 1, "outer_planes_before_relaxing": "B₂C, B₂C at 0.3 Å, B₃ at 0.9 Å, B₃ at 1.3 Å", "on_the_relaxed_bare_face": "each element's outermost atom lies at a depth of 0.0 Å for C and 0.0 Å for B", "note": "The lattice lengths are the unstrained crystal's, and the bare levels the strained film's.", "bare_work_function_eV": 5.7}, "fit": "1 cell of B₁₃C₂(01-15) on 4 of FePt(101), with [2-1-10] along [010], in 50.2 Å² and 123 atoms; the film is strained by +1.3% and −3.4% in the plane and +0.6% along its normal", "values": {"work_of_separation_J_per_m2": 3.82, "shortest_distance_across_A": 1.94, "contact_potential_eV": 0.92}, "standard_errors": {}, "definitions": {"work_of_separation_J_per_m2": "The energy to part the interface into two relaxed slabs, with the film still strained.", "shortest_distance_across_A": "The shortest distance between an atom of the substrate and one of the film.", "contact_potential_eV": "The film's work function less the substrate's, on the bare faces that join."}, "search": ["the learned potential PET-MAD, with D3's dispersion, relaxed 48 placings of 3 pairs of endings, and has a work of separation of 4.41 J/m² for this one", "FePt ends, before relaxing and in one cell of its face, in FePt, FePt at 2.2 Å", "B₁₃C₂ ends, before relaxing and in one cell of its face, in B₂C, B₂C at 0.3 Å, B₃ at 0.9 Å, B₃ at 1.3 Å", "FePt's (101) is (111) on the fcc-like axes that are often used for it", "the potential has no spin, and was given Cr in place of Fe", "in the search, ferromagnetic FePt kept its bulk's structure throughout"], "other_endings": ["in the same DFT with B₁₃C₂ ending in B₃, B₃ at 0.4 Å, B₃ at 0.7 Å, B₂C at 1.3 Å, which ranks 0.48 J/m² behind: contact potential −0.07 eV and work of separation 3.47 J/m², with a bare work function of 4.71 eV for B₁₃C₂ and B–Fe nearest across (its joined cell's furthest atom, of Fe, moved 1.13 Å; less sure, for a rearranged bare slab)", "in the same DFT with B₁₃C₂ ending in B₂C, B₃ at 0.9 Å, B₃ at 1.3 Å, B₃ at 1.6 Å, which ranks 0.71 J/m² behind: contact potential +0.51 eV and work of separation 3.45 J/m², with a bare work function of 5.29 eV for B₁₃C₂ and C–Fe nearest across (its joined cell's furthest atom, of B, moved 0.65 Å)"], "bonding": "shortest distance across 1.94 Å (C–Fe, the film's atom first); contacts within 1.17 times their covalent radii and 0.7 Å of both atoms' shortest: C–Fe 4.0 per nm² at 1.94–2.10 Å, B–Fe 21.9 per nm² at 2.05–2.53 Å, B–Pt 15.9 per nm² at 2.15–2.24 Å", "structure": {"cell_A": [[-5.454, 0.0, 0.0], [-2.727, -9.208, 0.0], [0.0, 0.0, 35.84]], "symbols": "Fe Pt Fe Pt Fe Pt Fe Pt Fe Pt Fe Pt Fe Pt Fe Pt Fe Pt Fe Pt Fe Pt Fe Pt Fe Pt Fe Pt Fe Pt Fe Pt Fe Pt Fe Pt Fe Pt Fe Pt Fe Pt Fe Pt Fe Pt Fe Pt B B B B B B B B B C B B B B C B B B B B B B B B C B B B B C B B B B B B B B B C B B B B C B B B B B B B B B C B B B B C B B B B B B B B B C B B B B C", "substrate_atoms": 48, "positions_from_the_learned_potential_A": [[-5.45, -3.47, 6.69], [-4.09, -1.17, 6.69], [-5.45, -1.86, 8.88], [-4.09, -4.16, 8.88], [-5.45, -0.24, 11.08], [-4.09, -2.54, 11.08], [-5.45, -3.23, 13.28], [-4.09, -0.93, 13.28], [-5.45, -1.62, 15.48], [-4.09, -3.92, 15.48], [-5.45, -4.6, 17.67], [-4.09, -2.3, 17.67], [-2.73, -3.47, 6.69], [-1.36, -1.17, 6.69], [-2.73, -1.86, 8.88], [-1.36, -4.16, 8.88], [-2.73, -0.24, 11.08], [-1.36, -2.54, 11.08], [-2.73, -3.23, 13.28], [-1.36, -0.93, 13.28], [-2.73, -1.62, 15.48], [-1.36, -3.92, 15.48], [-2.73, -4.6, 17.67], [-1.36, -2.3, 17.67], [-5.45, -8.08, 6.69], [-4.09, -5.78, 6.69], [-5.45, -6.46, 8.88], [-4.09, -8.76, 8.88], [-5.45, -4.85, 11.08], [-4.09, -7.15, 11.08], [-5.45, -7.83, 13.28], [-4.09, -5.53, 13.28], [-5.45, -6.22, 15.48], [-4.09, -8.52, 15.48], [-2.73, 0.0, 17.67], [-4.09, -6.91, 17.67], [-2.73, -8.08, 6.69], [-6.82, -5.78, 6.69], [-2.73, -6.46, 8.88], [-6.82, -8.76, 8.88], [-2.73, -4.85, 11.08], [-6.82, -7.15, 11.08], [-2.73, -7.83, 13.28], [-6.82, -5.53, 13.28], [-2.73, -6.22, 15.48], [-6.82, -8.52, 15.48], [0.0, 0.0, 17.67], [-6.82, -6.91, 17.67], [-4.7, -6.3, 29.14], [-6.33, -6.3, 29.15], [-5.38, -3.27, 28.81], [-0.15, -0.49, 28.42], [-3.51, -3.25, 28.3], [-5.52, -7.64, 28.74], [-5.51, -4.89, 28.65], [-0.79, -1.93, 28.51], [-4.53, -1.95, 28.39], [-2.78, -8.27, 27.95], [-4.07, -7.36, 27.91], [-6.96, -7.35, 27.92], [-7.01, -5.44, 27.8], [-4.05, -5.53, 27.74], [-2.84, -4.52, 27.74], [-1.77, -1.84, 27.04], [-3.52, -1.85, 27.01], [-5.5, -8.04, 27.05], [-5.52, -5.07, 26.84], [-2.74, -8.75, 26.56], [-2.71, -3.39, 26.58], [-2.7, -0.43, 26.37], [-6.42, -6.55, 26.41], [-4.61, -6.58, 26.39], [-5.44, -3.82, 25.83], [-1.28, -2.91, 25.71], [-4.13, -2.93, 25.66], [-4.12, -1.15, 25.48], [-1.3, -1.14, 25.48], [-5.43, -0.3, 25.35], [-7.3, -6.64, 24.92], [-3.65, -6.65, 24.92], [-2.71, -3.61, 24.82], [-2.72, -0.67, 24.59], [-5.45, -4.45, 24.53], [-2.72, -8.17, 24.46], [-2.72, -5.24, 24.21], [-3.62, -2.19, 24.16], [-1.82, -2.18, 24.15], [-5.45, -8.59, 23.65], [-6.76, -7.7, 23.54], [-4.14, -7.7, 23.54], [-4.13, -5.94, 23.31], [-6.78, -5.94, 23.31], [-5.45, -5.06, 23.23], [-4.55, -2.28, 22.75], [-0.89, -2.29, 22.74], [-2.72, -8.4, 22.66], [-2.72, -5.49, 22.34], [-5.45, -9.14, 22.34], [-5.45, -3.77, 22.32], [-5.45, -0.86, 22.13], [-3.61, -6.99, 21.94], [-7.29, -6.99, 21.94], [-2.72, -4.27, 21.29], [-4.0, -3.31, 21.4], [-1.45, -3.31, 21.39], [-1.42, -1.51, 21.25], [-4.02, -1.51, 21.25], [-2.72, -0.61, 21.08], [-4.55, -6.99, 20.45], [-6.35, -6.99, 20.46], [-5.45, -3.91, 20.55], [-5.45, -1.09, 20.38], [-2.74, -3.16, 19.13], [-5.45, -8.6, 20.03], [-5.45, -5.52, 20.0], [-0.93, -2.53, 19.87], [-4.51, -2.53, 19.88], [-2.72, -9.04, 19.54], [-4.04, -8.35, 19.2], [-6.87, -8.34, 19.2], [-6.94, -5.57, 19.29], [-3.97, -5.56, 19.29], [-2.73, -4.73, 19.78]], "relaxed_positions_A": [[-5.45, -3.47, 6.69], [-4.09, -1.17, 6.69], [-5.45, -1.86, 8.88], [-4.09, -4.16, 8.88], [-5.45, -0.24, 11.08], [-4.09, -2.54, 11.08], [-5.46, -3.25, 13.33], [-4.1, -0.97, 13.28], [-5.47, -1.71, 15.45], [-4.11, -4.03, 15.58], [-5.44, -4.48, 18.19], [-4.12, -2.16, 17.7], [-2.73, -3.47, 6.69], [-1.36, -1.17, 6.69], [-2.73, -1.86, 8.88], [-1.36, -4.16, 8.88], [-2.73, -0.24, 11.08], [-1.36, -2.54, 11.08], [-2.73, -3.26, 13.36], [-1.37, -0.97, 13.28], [-2.73, -1.71, 15.46], [-1.35, -4.02, 15.58], [-2.71, -4.49, 17.74], [-1.37, -2.21, 17.77], [-5.45, -8.08, 6.69], [-4.09, -5.78, 6.69], [-5.45, -6.46, 8.88], [-4.09, -8.76, 8.88], [-5.45, -4.85, 11.08], [-4.09, -7.15, 11.08], [-5.46, -7.89, 13.25], [-4.09, -5.52, 13.24], [-5.46, -6.32, 15.28], [-4.11, -8.59, 15.48], [-2.69, 0.24, 17.87], [-4.06, -6.66, 17.45], [-2.73, -8.08, 6.69], [-6.82, -5.78, 6.69], [-2.73, -6.46, 8.88], [-6.82, -8.76, 8.88], [-2.73, -4.85, 11.08], [-6.82, -7.15, 11.08], [-2.73, -7.89, 13.26], [-6.82, -5.52, 13.24], [-2.72, -6.31, 15.27], [-6.82, -8.61, 15.5], [-0.08, 0.14, 17.66], [-6.81, -6.67, 17.45], [-4.65, -6.02, 29.22], [-6.28, -6.02, 29.23], [-5.33, -2.99, 28.89], [-0.1, -0.21, 28.5], [-3.46, -2.97, 28.38], [-5.46, -7.36, 28.83], [-5.46, -4.61, 28.73], [-0.74, -1.65, 28.59], [-4.48, -1.68, 28.47], [-2.73, -8.0, 28.03], [-4.02, -7.08, 28.0], [-6.91, -7.07, 28.0], [-6.95, -5.17, 27.88], [-3.99, -5.26, 27.82], [-2.79, -4.24, 27.82], [-1.72, -1.57, 27.13], [-3.46, -1.58, 27.09], [-5.45, -7.77, 27.13], [-5.47, -4.8, 26.92], [-2.69, -8.48, 26.64], [-2.66, -3.11, 26.66], [-2.65, -0.16, 26.45], [-6.37, -6.28, 26.49], [-4.56, -6.3, 26.47], [-5.39, -3.54, 25.91], [-1.23, -2.64, 25.79], [-4.08, -2.65, 25.74], [-4.07, -0.87, 25.56], [-1.24, -0.86, 25.56], [-5.38, -0.02, 25.43], [-7.25, -6.37, 25.0], [-3.6, -6.38, 25.0], [-2.66, -3.34, 24.9], [-2.67, -0.4, 24.67], [-5.4, -4.17, 24.61], [-2.67, -7.9, 24.54], [-2.67, -4.96, 24.29], [-3.57, -1.91, 24.24], [-1.77, -1.91, 24.23], [-5.4, -8.31, 23.73], [-6.71, -7.42, 23.65], [-4.08, -7.42, 23.64], [-4.08, -5.65, 23.43], [-6.72, -5.65, 23.44], [-5.4, -4.75, 23.3], [-4.49, -1.98, 22.78], [-0.86, -1.99, 22.77], [-2.67, -8.12, 22.78], [-2.67, -5.2, 22.46], [-5.39, -8.87, 22.4], [-5.4, -3.49, 22.33], [-5.4, -0.55, 22.14], [-3.56, -6.7, 22.11], [-7.24, -6.7, 22.12], [-2.67, -4.02, 21.33], [-3.94, -3.03, 21.41], [-1.4, -3.02, 21.39], [-1.37, -1.2, 21.24], [-3.97, -1.19, 21.26], [-2.67, -0.28, 21.09], [-4.51, -6.7, 20.7], [-6.29, -6.7, 20.7], [-5.4, -3.6, 20.56], [-5.39, -0.74, 20.35], [-2.8, -3.02, 19.17], [-5.4, -8.18, 20.15], [-5.41, -5.27, 20.12], [-0.84, -2.23, 19.9], [-4.47, -2.23, 19.91], [-2.67, -8.61, 19.54], [-3.91, -7.7, 19.36], [-6.91, -7.67, 19.38], [-6.96, -5.66, 19.42], [-3.87, -5.66, 19.43], [-2.7, -4.61, 19.83]], "largest_force_eV_per_A": 0.073}, "notes_on_the_results": {"warnings": ["The joined cell has rearranged, moving an atom of B in B₁₃C₂ by 1.8 Å, and another search could end elsewhere.", "Alone, the slab of B₁₃C₂ has rearranged, moving an atom of B by 1.7 Å, much as in the joined cell. Its bare levels are that slab's, and the work is measured against it."]}, "run_times": ["structure search with the learned potential PET-MAD and D3 (123 atoms): 578 s on 16 vCPUs (AMD EPYC).", "r²SCAN+rVV10 relaxation of a slab in our DFT code, 11 runs (48 to 123 atoms): 150 to 4,096 s each on 16 vCPUs (Intel Xeon).", "r²SCAN+rVV10 single point of a slab in our DFT code, 7 runs (48 to 123 atoms): 32 to 607 s each on 16 vCPUs (Intel Xeon)."]}